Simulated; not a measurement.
{"formula": "PbCl2", "space_group": "Pnma", "property": "the band gap in the modified Becke–Johnson potential, a semilocal stand-in for a hybrid", "method": {"name": "the mBJ potential, starting from the crystal as relaxed in r²SCAN+rVV10", "program": "VASP 6.6.1", "run_in": "mBJ", "in_general": "Tran and Blaha's potential (2009) is made for gaps. It is self-consistent on the ground state's structure and magnetic order, without spin–orbit coupling. In our tests against measured gaps, it erred by 0.2 eV without bias for 29 common s–p semiconductors, where r²SCAN was 0.55 too low. mBJ averaged 0.7 too low for wide-gap insulators, 0.4 for empty d shells and 1.3 for copper(I). Open d shells can be far off. VASP gives the potential and its levels, and our own scripts find the band edges.", "caveats": ["The authors of mBJ fitted its two parameters to the measured band gaps of 23 solids, and this crystal may have been among them."]}, "values": {"band_gap_in_mBJ_in_eV": 4.93, "excess_of_the_least_direct_gap_over_the_band_gap_in_mBJ_in_eV": 0.16}, "structure": {"cell": {"a": 7.565, "b": 4.52, "c": 9.05}, "sites": [["Pb", "4c", 0.2382, 0.25, 0.0966], ["Cl", "4c", 0.0208, 0.25, 0.8382], ["Cl", "4c", 0.1422, 0.25, 0.4247]], "relaxed_in": "r²SCAN+rVV10", "starting_structure": "a measured one from the Crystallography Open Database"}, "notes_on_the_results": {"notes": ["Band gap in mBJ, by VASP, on the structure that r²SCAN+rVV10 gave: 4.93 eV, indirect, from a point near k = (0, 0.45, 0) to a point near k = (0.38, 0.27, 0.02). The least direct gap is 5.08 eV, at a point near k = (0.33, 0.3, 0). Here k is in the reciprocal axes of the conventional cell.", "The potential's strength c, which follows from the cell's mean of |∇ρ|/ρ, is 1.32. Becke and Johnson's own potential has c = 1.", "Band gap in r²SCAN+rVV10 itself, by our DFT code in the ground state: 4.25 eV, indirect, from the zone-boundary point k = (0, 0.5, 0) to a point near k = (0.36, 0.26, 0.02)."]}, "run_times": {"this_calculation": ["VASP, mBJ ground state and band-edge search (12 atoms, 45 k-points): 4.0 min on 16 vCPUs (Intel Xeon)."]}}